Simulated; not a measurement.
{"formula": "CaIrSiO6", "space_group": "P-31c", "property": "Bader charges", "method": {"name": "r²SCAN, with Bader's analysis of the density", "program": "our DFT code", "known_error": "In our tests on over 100 crystals, our DFT code's and VASP's mean charges of an element differed by 0.01 e in the median, and by about 0.3 e at most, in perchlorates, where our DFT code's match a calculation with all the electrons."}, "notes": ["A Bader charge is not an oxidation state: in a salt it's usually smaller, and in an alloy it also counts how the atoms share the space.", "Our own script averages the atoms' charges, and gives any maximum of the density on a bond between two like atoms of a non-metal or metalloid to those atoms.", "The values leave out spin–orbit coupling.", "The remaining notes are on the crystal's structure and ground state.", "The magnetic orders were compared without spin–orbit coupling, which is strong on Ir, and can change which is lowest.", "r²SCAN can choose the wrong magnetic order, or give one to a crystal that really has none."], "caution": "The crystal's structure or ground state is in some doubt; see the notes after the results.", "structure": {"cell": {"a": 4.924, "c": 10.038}, "sites": [["Ca", "2b", 0, 0, 0], ["Ir", "2c", "1/3", "2/3", 0.25], ["Si", "2d", "2/3", "1/3", 0.25], ["O", "12i", 0.0218, 0.3805, 0.65]], "relaxed_in": "r²SCAN", "starting_structure": "a calculated one from the Alexandria database"}, "values": {"mean_charges_e": {"Ca": 1.68, "Ir": 2.26, "Si": 3.31, "O": -1.21}, "mean_basin_volumes_Å3": {"Ca": 12.1, "Ir": 10.9, "Si": 2.5, "O": 13.3}}, "ground_state": {"method": "r²SCAN", "program": "our DFT code", "energy_above_hull_meV_per_atom": 73, "magnetic_order": "antiferromagnetic", "kind_of_order_is_decided_in_this_method": false}, "notes_on_the_results": {"notes": ["The remaining notes are on the crystal's structure and ground state.", "The magnetic order is undecided, since the states that were compared may fill their orbitals differently.", "Without a U, the gap in r²SCAN of a compound with moments on an open d shell can be several times too narrow."]}, "run_times": {"this_property": ["Our DFT code, r²SCAN single point with Bader charges (36 atoms, 96 k-points, spin-polarised): 41 s on 16 vCPUs (AMD EPYC)."]}}